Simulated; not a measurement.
{"formula": "FeAlW2O8", "space_group": "P-1", "property": "altermagnetism and spin splitting", "method": {"name": "r²SCAN+U (U = 2.5 eV on Fe and 3 eV on W)", "program": "dft", "known_error": "Its classing of a given order agreed with a second analysis for all 137 antiferromagnets in our tests, so it is as sure as the calculated order and structure."}, "notes": ["The values leave out spin–orbit coupling.", "The remaining notes are on the crystal's structure and ground state.", "The gap in r²SCAN+U may be too narrow, but a U on Mo or W can also open a gap in a crystal that is really a metal.", "The magnetic orders were compared without spin–orbit coupling, which is strong on W, and can change which is lowest.", "r²SCAN+U can choose the wrong magnetic order, or give one to a crystal that really has none.", "With a U, an order of the d orbitals can distort a crystal far more than it really does."], "caution": "The crystal's structure or ground state is in some doubt; see the notes after the results.", "values": {"is_altermagnet": false, "largest_spin_moment_within_a_sphere_μB": 3.87, "best_other_order_less_best_altermagnet_meV_per_magnetic_atom": -41}, "structure": {"cell": {"a": 5.024, "b": 5.481, "c": 9.075, "alpha": 89.91, "beta": 89.42, "gamma": 88.92}, "sites": [["Fe", "2i", 0.2389, 0.3471, 0.249], ["Al", "2i", 0.2458, 0.3412, 0.7486], ["W", "2i", 0.2553, 0.8311, 0.4993], ["W", "2i", 0.2577, 0.8322, 0.0006], ["O", "2i", 0.0719, 0.6328, 0.1409], ["O", "2i", 0.088, 0.1213, 0.1088], ["O", "2i", 0.0944, 0.1162, 0.6129], ["O", "2i", 0.0965, 0.6059, 0.636], ["O", "2i", 0.3978, 0.6137, 0.8667], ["O", "2i", 0.4163, 0.1227, 0.8806], ["O", "2i", 0.4225, 0.1235, 0.3857], ["O", "2i", 0.4272, 0.6376, 0.3613]], "relaxed_in": "r²SCAN+U (U = 2.5 eV on Fe and 3 eV on W)", "starting_structure": "a calculated one from the Materials Project"}, "ground_state": {"method": "r²SCAN+U", "program": "dft", "energy_above_hull_meV_per_atom": 74, "magnetic_order": "antiferromagnetic"}, "notes_on_the_results": {"notes": ["In the calculated order, spins are opposed in all of the W2–W2 pairs at 3.08 Å and in none of the W1–W1 pairs at 3.11 Å. An element's sites are numbered as they come in the structure. The real crystal's pattern can be another.", "It isn't an altermagnet, since a translation takes one spin's atoms to the other's, which makes the two spins' bands the same at every k-point. Of the orders that were searched, the best altermagnet lies 41 meV per Fe or W atom higher. That compares the best order of each sort on the structure and k-points of the search's rougher runs, and so leaves out what each gains by relaxing.", "The remaining notes are on the crystal's structure and ground state.", "The crystal's relaxation began in space group P2/c with 24 atoms in the primitive cell, and didn't keep that symmetry.", "A U works against bonds between atoms of Mo or W, and favours moments in their place. In this crystal, atoms of Mo or W have moments, and their polyhedra share edges or faces. Not all such neighbours really bond. But if these do, their moments, their couplings and the gap may be false, and a form with shorter bonds may be more stable. An oxide may also seem much more stable than it is: of 36 with such moments, the U lowered the energy above the hull in 28, and by over 100 meV per atom in 11."]}}